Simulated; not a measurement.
{"formula": "TiSi2", "space_group": "Fddd", "property": "the elastic constants, and the bulk, shear and Young's moduli", "method": {"name": "small strains, starting from the crystal as relaxed in LDA", "program": "our DFT code", "run_in": "LDA", "as_run": ["Our DFT code strained the relaxed crystal, in LDA."], "in_general": "The cell is strained slightly along each independent direction, its atoms are relaxed, and the elastic constants are read from the stresses, in the ground state's own method and magnetic order. The moduli are Hill's means for a dense polycrystal at 0 K. They say how a perfect crystal gives at first, and nothing of when it yields or breaks. Our DFT code, VASP or ABINIT gives the forces and stresses, and our own scripts fit the constants to them. Outside our DFT code they also relax the atoms, and they correct VASP's stress for its cutoff."}, "notes": ["Our DFT code strained the relaxed crystal, in LDA."], "structure": {"origin_choice": 2, "cell": {"a": 4.725, "b": 8.124, "c": 8.439}, "sites": [["Ti", "8a", 0.125, 0.125, 0.125], ["Si", "16f", 0.125, 0.4607, 0.125]], "relaxed_in": "LDA", "starting_structure": "a measured one from the Crystallography Open Database"}, "values": {"bulk_modulus_in_GPa": 160, "shear_modulus_in_GPa": 124, "Young's_modulus_in_GPa": 296}, "notes_on_the_results": {"notes": ["Elastic constants in GPa (atoms relaxed under strains of about 2%, x along a and y in the plane of a and b): C₁₁ = 347, C₁₂ = 33.5, C₁₃ = 93.6, C₂₂ = 349, C₂₃ = 30.4, C₃₃ = 443, C₄₄ = 78.6, C₅₅ = 114, C₆₆ = 127.", "A polycrystal, by Hill's mean: bulk modulus 160 GPa, shear modulus 124 GPa, Young's modulus 296 GPa, Poisson's ratio 0.19."]}, "run_times": {"this_calculation": ["Our DFT code, LDA relaxation in a fixed cell for the elastic constants, 6 runs (6 atoms, 15×15×15 k-mesh): from 16 s to 44 s (both of those: 4 steps) on 16 vCPUs, summing to 2.4 min."]}}